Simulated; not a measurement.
{"formula": "C10H8F3NO", "space_group": "P-1", "property": "electric field gradients and quadrupole couplings", "method": {"name": "r²SCAN+rVV10", "program": "dft", "known_error": "In our tests on 74 crystals, 83 quadrupole couplings of various elements lay typically 10% from the measured ones, and within 25% four times in five, though small ones can be far off."}, "notes": ["The gradients are for atoms at rest. Vzz is the tensor's principal value of largest size. A coupling is the size of eQVzz/h, for the isotope's tabulated quadrupole moment Q (Stone, IAEA, INDC(NDS)-0833, 2021). A site's number counts its element's sites in the structure's order.", "Our tests had no ²H, and no ¹⁴N in a molecule. Where water or a CH₃, NH₃ or NH₄ group turns, a measured coupling is an average, and can be far smaller.", "The remaining notes are on the crystal's structure and ground state.", "In a crystal of molecules, the gap in r²SCAN+rVV10 was typically 35 to 45% narrower than by G₀W₀ in our tests."], "values": {"sites": {"C1": {"Vzz_1e21_V_per_m2": -3.16, "asymmetry": 0.18}, "C2": {"Vzz_1e21_V_per_m2": 2.81, "asymmetry": 0.09}, "C3": {"Vzz_1e21_V_per_m2": 4.0, "asymmetry": 0.23}, "C4": {"Vzz_1e21_V_per_m2": 2.93, "asymmetry": 0.08}, "C5": {"Vzz_1e21_V_per_m2": 2.44, "asymmetry": 0.49}, "C6": {"Vzz_1e21_V_per_m2": 2.6, "asymmetry": 0.42}, "C7": {"Vzz_1e21_V_per_m2": 2.64, "asymmetry": 0.15}, "C8": {"Vzz_1e21_V_per_m2": 1.09, "asymmetry": 0.75}, "C9": {"Vzz_1e21_V_per_m2": 2.11, "asymmetry": 0.55}, "C10": {"Vzz_1e21_V_per_m2": -4.07, "asymmetry": 0.04}, "H1": {"Vzz_1e21_V_per_m2": 2.72, "asymmetry": 0.07, "isotope": "2H", "quadrupole_coupling_size_MHz": 0.188, "highest_NQR_line_MHz": 0.145}, "H2": {"Vzz_1e21_V_per_m2": 2.92, "asymmetry": 0.06, "isotope": "2H", "quadrupole_coupling_size_MHz": 0.201, "highest_NQR_line_MHz": 0.154}, "H3": {"Vzz_1e21_V_per_m2": 2.7, "asymmetry": 0.06, "isotope": "2H", "quadrupole_coupling_size_MHz": 0.187, "highest_NQR_line_MHz": 0.143}, "H4": {"Vzz_1e21_V_per_m2": 2.86, "asymmetry": 0.05, "isotope": "2H", "quadrupole_coupling_size_MHz": 0.197, "highest_NQR_line_MHz": 0.15}, "H5": {"Vzz_1e21_V_per_m2": 2.72, "asymmetry": 0.03, "isotope": "2H", "quadrupole_coupling_size_MHz": 0.188, "highest_NQR_line_MHz": 0.142}, "H6": {"Vzz_1e21_V_per_m2": 2.93, "asymmetry": 0.03, "isotope": "2H", "quadrupole_coupling_size_MHz": 0.203, "highest_NQR_line_MHz": 0.154}, "H7": {"Vzz_1e21_V_per_m2": 2.9, "asymmetry": 0.06, "isotope": "2H", "quadrupole_coupling_size_MHz": 0.201, "highest_NQR_line_MHz": 0.154}, "H8": {"Vzz_1e21_V_per_m2": 2.72, "asymmetry": 0.02, "isotope": "2H", "quadrupole_coupling_size_MHz": 0.188, "highest_NQR_line_MHz": 0.142}, "O": {"Vzz_1e21_V_per_m2": -15.5, "asymmetry": 0.16, "isotope": "17O", "quadrupole_coupling_size_MHz": 9.58, "highest_NQR_line_MHz": 2.86}, "N": {"Vzz_1e21_V_per_m2": -7.35, "asymmetry": 0.05, "Vzz_axis": "at 89° to its shortest bond (to C)", "isotope": "14N", "quadrupole_coupling_size_MHz": 3.63, "highest_NQR_line_MHz": 2.77}, "F1": {"Vzz_1e21_V_per_m2": 27.3, "asymmetry": 0.02}, "F2": {"Vzz_1e21_V_per_m2": 27.2, "asymmetry": 0.01}, "F3": {"Vzz_1e21_V_per_m2": 27.5, "asymmetry": 0.04}}}, "structure": {"cell": {"a": 6.415, "b": 7.39, "c": 9.689, "alpha": 73.28, "beta": 77.42, "gamma": 82.39}, "sites": [["C", "2i", 0.0488, 0.2257, 0.4882], ["C", "2i", 0.0894, 0.8057, 0.2156], ["C", "2i", 0.1145, 0.6478, 0.7211], ["C", "2i", 0.1145, 0.1209, 0.7327], ["C", "2i", 0.156, 0.7004, 0.4613], ["C", "2i", 0.1867, 0.1343, 0.5839], ["C", "2i", 0.226, 0.7161, 0.313], ["C", "2i", 0.2697, 0.6087, 0.5865], ["C", "2i", 0.2711, 0.2214, 0.2502], ["C", "2i", 0.2804, 0.2845, 0.0819], ["H", "2i", 0.0764, 0.5184, 0.8072], ["H", "2i", 0.143, 0.8189, 0.0995], ["H", "2i", 0.1785, 0.7442, 0.7649], ["H", "2i", 0.2211, 0.0506, 0.8081], ["H", "2i", 0.3017, 0.4568, 0.598], ["H", "2i", 0.3438, 0.0743, 0.5459], ["H", "2i", 0.3855, 0.6602, 0.2728], ["H", "2i", 0.422, 0.669, 0.5719], ["O", "2i", 0.4355, 0.1488, 0.2941], ["N", "2i", 0.0835, 0.2603, 0.334], ["F", "2i", 0.1176, 0.232, 0.0387], ["F", "2i", 0.2787, 0.4751, 0.0316], ["F", "2i", 0.4611, 0.2114, 0.0143]], "relaxed_in": "r²SCAN+rVV10", "starting_structure": "a measured one from the Crystallography Open Database"}, "ground_state": {"method": "r²SCAN+rVV10", "program": "dft", "energy_above_hull_meV_per_atom": 288, "magnetic_order": "none"}, "notes_on_the_results": {"notes": ["By Löwdin's projections, N's p orbital along the axis of Vzz holds 1.53 electrons, and the two across it 1.19 each on average. These counts move charge from anions to cations, so they compare only between sites with like neighbours, and to about 0.03 electron. In our tests such counts followed large changes of a gradient, but not always those of about 10%.", "The remaining notes are on the crystal's structure and ground state.", "Its volume ends 11% smaller than in the measured structure from which it began. The calculation leaves out thermal and zero-point expansion."]}, "run_times": {"this_property": ["r²SCAN+rVV10 single point with electric field gradients (46 atoms, 100 k-points): 30 s on 16 vCPUs (Intel Xeon).", "r²SCAN+rVV10 single point (46 atoms, 100 k-points): 48 s on 16 vCPUs (Intel Xeon).", "Together these used 21 vCPU-minutes."]}}